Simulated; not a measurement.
{"formula": "Al2CO", "space_group": "Pna2_1", "property": "relaxed structure and formation energy", "method": {"name": "r²SCAN", "program": "dft", "known_error": "On compounds other than oxides and halides in our tests, it missed measured formation enthalpies by 0.06 eV per atom and volumes by 1.6% on average. Its competing phases and elements may have used any of our builds. Put on one zero, their energies agreed within 0.13 meV per atom in nine of ten, but about one magnetic run in fifty ended in another state."}, "notes": ["A learned potential took the relaxation's first steps, and DFT finished it. No distortion of lower symmetry was looked for, except any that an order of spins or orbitals brings, so the crystal may be unstable against one.", "The hull is built from a list of measured and predicted phases of these elements, in the same method. Most of those were relaxed by a learned potential and then loosely by DFT, which in a few left the potential's cell as it was.", "A label such as Al1 counts that element's sites, in the structure's order.", "The formation energy is relative to fcc Al, graphite and O₂ molecules.", "The relaxed crystal is itself among the listed phases, one from the Materials Project.", "The gap in r²SCAN is typically 20 to 30% too narrow, by our tests."], "values": {"formation_energy_eV_per_atom": -1.427, "energy_above_hull_meV_per_atom": 82, "cohesive_energy_eV_per_atom": 5.84, "band_gap_eV": 3.34, "gap_is_direct": false, "least_direct_gap_eV": 3.81, "density_g_per_cm3": 3.06, "volume_Å3_per_atom": 11.12, "magnetic_order": "none", "dimensions_of_bonding": 3, "is_polar": true, "nearest_neighbours_Å": {"Al–C": 1.9, "Al–O": 1.93}, "neighbours": {"Al1": "2 C at 1.90 and 1.91 Å and 2 O at 1.93 and 1.94 Å [AlC₂O₂ tetrahedron, angles 107 to 115°]", "Al2": "2 C at 1.92 and 1.93 Å and 2 O at 1.95 and 2.01 Å [AlC₂O₂ tetrahedron, angles 105 to 115°]", "C": "4 Al at 1.90 to 1.93 Å", "O": "4 Al at 1.93 to 2.01 Å"}, "shortest_distances_of_other_pairs_Å": {"Al–Al": 3.03}, "lowest_mixture_of_other_formulas": [{"formula": "Al4CO4", "space_group": "Cmc2_1", "share_of_atoms": 0.562, "formation_energy_eV_per_atom": -2.51, "structure_is_from": "the Materials Project"}, {"formula": "Al4C3", "space_group": "R-3m", "share_of_atoms": 0.438, "formation_energy_eV_per_atom": -0.22, "structure_is_from": "the Materials Project"}], "energy_above_that_mixture_meV_per_atom": 82}, "measured": ["Measured on Al2CO (wurtzite, P63mc): density 3.09 g/cm³ (X-ray density)."], "structure": {"cell": {"a": 5.603, "b": 6.259, "c": 5.073}, "sites": [["Al", "4a", 0.0771, 0.1336, 0], ["Al", "4a", 0.0805, 0.618, 0.0049], ["C", "4a", 0.1015, 0.6236, 0.3842], ["O", "4a", 0.0795, 0.1239, 0.3819]], "relaxed_in": "r²SCAN", "before_relaxation": {"source": "a calculated one from the Alexandria database", "space_group": "Pna2_1", "cell": {"a": 5.641, "b": 6.314, "c": 5.117}, "sites": [["Al", "4a", 0.0778, 0.1338, 0], ["Al", "4a", 0.0801, 0.6177, 0.0059], ["C", "4a", 0.1006, 0.6238, 0.3845], ["O", "4a", 0.0794, 0.1239, 0.3822]]}}, "notes_on_the_results": {"notes": ["Through its 2 C and 2 O, each Al shares corners with 12 Al (Al–C/O–Al 104 to 116°).", "Learned potentials relaxed some other structures of this formula and put them higher, and DFT didn't calculate them. The nearest is in space group P-6m2, and is estimated to lie about 60 meV per atom higher.", "No moments survive from a start with parallel spins.", "The band gap is indirect, from the zone-boundary point k = (0, 0.5, 0.5) to Γ. The least direct gap lies at Γ. Here k is in the reciprocal axes of the conventional cell."]}, "run_times": {"relaxation_and_ground_state": ["The learned potential PET-MAD, first guess at the structure, which DFT may not use (16 atoms): 10 s on 4 vCPUs (Intel Xeon).", "r²SCAN single point, 2 runs (16 atoms): 12 s (54 k-points, spin-polarised) and 12 s (240 k-points) on 4 vCPUs (AMD EPYC).", "r²SCAN relaxation (16 atoms, 54 k-points, 5 steps): 12 s on 4 vCPUs (AMD EPYC).", "r²SCAN single point with band energies (16 atoms, 54 k-points, bands at 93 k-points): 9 s on 16 vCPUs (AMD EPYC).", "r²SCAN single point with band energies (16 atoms, 54 k-points, bands at 15 k-points): 8 s on 4 vCPUs (AMD EPYC).", "Together these used 6.0 vCPU-minutes."]}}